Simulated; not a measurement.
{"formula": "Ga8As7N", "space_group": "F-43m", "property": "optical response and colour of a metal", "method": {"name": "r²SCAN", "program": "dft", "known_error": "In our tests on 21 metals, its reflectance near 633 nm missed the measured one by 4 percentage points in the median, but by 19 to 28 in copper, TiN and AuAl₂, and in an earlier test by 38 in VN."}, "notes": ["The spectrum is that of independent particles, without local fields or spin–orbit coupling. The free electrons' damping isn't calculated, but taken as 0.1 eV. The transitions between bands are smeared by 0.1 eV, and their lifetimes, which would smooth peaks and dips, are left out.", "A reflectance is a flat surface's at normal incidence, and the colour is that of its mirror reflection in daylight. They and ε are means over polarisations. The film is free-standing and has that mean ε, and the sunlight is AM1.5G. The sphere is far smaller than the wavelength, and a value for a range is a mean over photon energy."], "caution": "Some of these results are doubtful; see the notes after them.", "values": {"unscreened_plasma_energy_of_free_electrons_eV": null, "lowest_plasmon_eV": null, "interband_onset_eV": null, "reflectance_percent": {"450 nm": 37, "550 nm": 32, "633 nm": 31, "650 nm": 31}, "permittivity_at_633_nm": {"ε1": 12, "ε2": 2.9}, "interband_ε2": {"0.5 eV": 1.7, "0.75 eV": 3.1, "1 eV": 1.9, "1.25 eV": 1.7, "1.5 eV": 2.0, "2 eV": 2.8, "3 eV": 8.4, "5 eV": 18}, "colour_CIELAB": {"L*": 64, "a*": 1, "b*": -6, "C*": 6}, "sunlight_absorbed_by_an_opaque_piece_percent": 68, "daylight_through_a_10_nm_film_percent": 57, "absorption_of_a_small_sphere_in_water_um2_per_um3": {"400 to 700 nm": 3.5, "700 to 1350 nm": 1.3}, "mean_interband_ε2_from_800_to_2500_nm": 2.0}, "structure": {"cell": {"a": 11.057}, "sites": [["Ga", "16e", 0.1259, 0.1259, 0.1259], ["Ga", "16e", 0.6107, 0.6107, 0.6107], ["As", "4a", 0, 0, 0], ["As", "24g", 0.501, 0.25, 0.25], ["N", "4b", 0.5, 0.5, 0.5]], "relaxed_in": "r²SCAN", "starting_structure": "an ordered model of a disordered alloy, made by putting other elements into a structure from the Materials Project or the Crystallography Open Database and relaxing it with the learned potential PET-OMat"}, "ground_state": {"method": "r²SCAN", "program": "dft", "energy_above_hull_meV_per_atom": 135, "magnetic_order": "none"}, "notes_on_the_results": {"notes": ["In this method it is a semimetal, whose few free carriers depend on how the Fermi level is smeared. Their plasma energy comes out about 0.7 eV, which is too rough to count as a value, and the plasmon gets none either.", "Up to 8 eV, the mean ε₂ of the transitions between bands has local peaks of 3.2 at 0.8 eV and 25 at 4.8 eV. It is already over 1 at 0.3 eV, the lowest energy that is looked at, so no onset is given.", "The absorption of a small sphere of it in water has no strong, clear peak between 0.5 and 5 eV, but rises to 29 μm² per μm³ by 5 eV. The sphere's plasmon needs ε₁ near −3.5 and a small ε₂.", "The remaining notes are on the crystal's structure and ground state.", "The ground state's bands, in r²SCAN, touch or overlap only slightly, and that functional can close a real gap."]}, "run_times": {"this_property": ["r²SCAN single point with independent-particle optics (16 atoms, 6×6×6 k-mesh, 96 empty bands): 15 min on 4 vCPUs (AMD EPYC)."]}}